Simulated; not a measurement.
{"formula": "Ta3VW2", "space_group": "P4/mmm", "property": "orbital make-up of the electronic states", "method": {"name": "r²SCAN, with Löwdin's projections of the states", "program": "our DFT code", "known_error": "In our tests on 61 crystals, our DFT code and VASP agreed within 0.05 eV on a centre and 1 point on a share nine times in ten, but another choice of orbitals often changes a share by 10 to 60% of itself, and typically moves a centre by 0.1 eV, or by 0.3 for an early metal's d and 0.7 for a metal's p."}, "notes": ["Our DFT code projects the states on free atoms' orbitals, made orthogonal by Löwdin's method, and our own script averages over energy, so counts and shares are approximate.", "A shell's centre is the mean energy of the middle 80% of its filled states, over all its element's atoms, and its marks are the means around their 10% and 90% points. Its count includes its share of the bonds, so a formally empty shell has one too.", "Energies are from the Fermi level, and states are counted down to −17 eV. A shell may have gaps between its marks, so its centre is a mean and needn't be a level. Weight in a distant band can pull a mark far out, and the centre too.", "Densities of states are of both spins, and are converged to about 5%, except beside narrow peaks and in dips. Those at the Fermi level are averaged over about 0.1 eV, so beside a steep edge they take in its tail.", "The rest of the states lies in shells that aren't named, such as most elements' outer s, or in no orbital, as between the atoms. Most metals' empty p shells aren't projected on, so their neighbours' counts and shares take in part of that weight.", "These states are calculated without spin–orbit coupling, which would split Ta 5d and W 5d.", "The remaining notes are on the crystal's structure and ground state.", "r²SCAN can give a metal moments that are too large, or that the real one lacks, and can choose the wrong order."], "structure": {"cell": {"a": 3.229, "c": 9.597}, "sites": [["Ta", "1a", 0, 0, 0], ["Ta", "2g", 0, 0, 0.3335], ["V", "1d", 0.5, 0.5, 0.5], ["W", "2h", 0.5, 0.5, 0.1697]], "relaxed_in": "r²SCAN", "starting_structure": "a calculated one from the Alexandria database"}, "values": {"filled_shells": {"Ta 5d": {"electrons_per_atom": 4.0, "centre_eV": -2.12, "lower_mark_eV": -4.2, "upper_mark_eV": -0.5}, "V 3d": {"electrons_per_atom": 3.8, "centre_eV": -1.58, "lower_mark_eV": -3.4, "upper_mark_eV": -0.4}, "W 5d": {"electrons_per_atom": 5.0, "centre_eV": -2.08, "lower_mark_eV": -4.2, "upper_mark_eV": -0.5}}, "states_at_the_fermi_level_per_eV_per_atom": 0.92, "mean_states_per_eV_per_atom_in_ranges_from_the_fermi_level": {"−1.5 to 0 eV": 1.24, "−0.3 to 0 eV": 0.9, "0 to 0.3 eV": 0.8, "0 to 1.5 eV": 0.51}, "shares_at_the_fermi_level_percent": {"Ta 5d": 38, "W 5d": 25, "V 3d": 23, "the rest": 14}, "states_at_the_fermi_level_per_eV_per_atom_of_its_element": {"Ta 5d": 0.71, "V 3d": 1.28, "W 5d": 0.68}}, "ground_state": {"method": "r²SCAN", "program": "our DFT code", "energy_above_hull_meV_per_atom": 52, "magnetic_order": "antiferromagnetic"}, "notes_on_the_results": {"notes": ["Within 1.5 eV of the Fermi level the density of states, per eV and atom and averaged over about 0.1 eV, is highest (1.50) at −0.85 eV. It stays above half of that from −2.33 to +0.18 eV, which reaches beyond those 1.5 eV. Within 1.5 eV of the Fermi level it is lowest (0.29) at +1.40 eV."]}, "run_times": {"this_property": ["Our DFT code, r²SCAN single point with density of states (12 atoms, 8×8×8 k-mesh, 15×15×15 k-mesh for the density of states, spin-polarised): 60 s on 16 vCPUs (AMD EPYC)."]}}